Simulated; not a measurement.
{"material": "amorphous Hf₀.₉Si₀.₁O₂ on Ge₇Sn", "family": "amorphous insulators on silicon, germanium and other cubic channels", "design": {"channel": "Ge7Sn", "host": "Hf", "guest": "Si", "share": 0.1, "nitrogen": 0}, "what": "one periodic stack of amorphous Hf₀.₉Si₀.₁O₂ and Ge₇Sn(001), with two interfaces", "formula": "Hf39Sn12Ge76O102Si4", "method": "A stack is periodic, with two abrupt interfaces on Ge₇Sn(001), and has no native oxide, interlayer, hydrogen or fixed charge. The insulator has just enough extra anions to take the electrons of the faces' cut bonds. The channel is an unstrained, ordered cell of eight atoms, and not a random alloy. The insulator was melted and quenched between the faces by the learned potential PET-MAD, with every mass set to 25 u, under restraints that keep the channel whole, its back bonds free of anions, the anions apart and the film unpolarised. Then r²SCAN relaxed it for up to about eight steps at one k-point, with the channel's inner planes held, and lined up the two sides by the potentials at their atoms. The insulator's edges are medians over 6 cells of the glass alone, which PET-MAD quenched and r²SCAN relaxed. They are from PBE0 with 1/ε∞ of exact exchange, in one snapshot of PET-MAD's zero-point and 300 K vibrations. The channel's edges are HSE06's at r²SCAN's lattice, with the valence edge raised as spin–orbit coupling raises r²SCAN's. The code is our DFT code, but for the channel's lattice and spin–orbit shift and the glass's ε∞, which are VASP's.", "check_against_measurements": {"summary": "This method failed its check, against internal photoemission from one group on 12 channels and photoemission from seven groups on silicon. Between channels, a change in the insulator's conduction edge over the channel's valence edge was 0.68 eV off (root mean square), where 0.5 was allowed and predicting no change gives 0.70. A change of insulator was 0.69 eV off for electrons, against 0.64, and 0.87 for holes, against 0.92. Without silica, both were about twice as far off as predicting no change. Against internal photoemission, the conduction edges of insulators other than silica lay 0.5 eV too low on silicon, on average, and 0.5 eV too high on germanium. Barriers for holes were 0.7 eV too high on average, and Al₂O₃'s and HfO₂'s on silicon 0.9 to 2.3 eV too high. Nine of the alloy channels weren't compared, SiGe among them. The channel's gap, which the barrier for electrons subtracts, is unchecked, as are the density, the permittivity and the bonds.", "properties": {}}, "caveats": ["The potential feels no long-range field, and it sets where the ions near the interface end up, and so the interface's dipole. Melting eight pairs again in r²SCAN moved their mean barriers by up to 0.7 eV, and the standard errors leave that out.", "A stack has a gap if r²SCAN gives it over 0.3 eV at its one k-point. The others are averaged in, and the mean is unsound if they are the majority.", "By our own rule, a cell is partly crystallised if its cations' strongest Bragg peak is over half a perfect crystal's. Glassy ones have 0.15 to 0.4 of it, and some lie between.", "The hybrid's gaps of these glasses can miss those of real films by about 2 eV either way. Silica's is 9.9 eV against a measured 8.9 (Afanas'ev and Stesmans, 2000)."], "caution": "Some of these results are doubtful; see the notes after them.", "this_stack": {"electron_barrier_ev": 3.416, "hole_barrier_ev": 3.044, "r2scan_gap_at_one_k_point_ev": 0.151}, "mean_of_all_stacks": {"electron_barrier_ev": 3.35, "hole_barrier_ev": 3.111, "percent_with_a_gap": 70.0}, "partly_crystallised": false, "strongest_bragg_peak_of_the_cations": 0.278, "mean_atom_of_the_channel_faces": {"bonds_to_insulator_anions": 2.0, "bonds_to_insulator_cations": 0.0, "bonds_along_the_face": 0.125, "share_with_under_four_bonds": 0.062}, "largest_force_left_ev_angstrom": 0.158, "quench_ps": 13.8, "structure_from_learned_potential": {"lattice_angstrom": [[11.592, 0.0, 0.0], [0.0, 11.592, 0.0], [0.0, 0.0, 31.354]], "sites_fractional": [["Ge", 0.0582, 0.0175, 0.466], ["Ge", 0.2364, 0.2534, 0.4638], ["Ge", 0.9882, 0.4883, 0.4545], ["Ge", 0.2662, 0.7704, 0.4854], ["Ge", 0.5027, 0.9514, 0.4648], ["Ge", 0.7928, 0.271, 0.4656], ["Ge", 0.5099, 0.5055, 0.4617], ["Ge", 0.7332, 0.6873, 0.4928], ["Ge", 0.1289, 0.377, 0.4109], ["Sn", 0.3921, 0.122, 0.4234], ["Ge", 0.157, 0.87, 0.4197], ["Sn", 0.3614, 0.6408, 0.4205], ["Ge", 0.639, 0.376, 0.4197], ["Sn", 0.8831, 0.1051, 0.4197], ["Ge", 0.6401, 0.8461, 0.4155], ["Sn", 0.8557, 0.6533, 0.421], ["Ge", 0.0009, 0.2476, 0.3699], ["Ge", 0.2564, 0.0047, 0.3707], ["Ge", 0.0099, 0.7653, 0.3734], ["Ge", 0.2518, 0.5016, 0.3689], ["Ge", 0.5103, 0.2567, 0.3727], ["Ge", 0.7412, 0.9911, 0.3706], ["Ge", 0.5007, 0.751, 0.3689], ["Ge", 0.7491, 0.5023, 0.371], ["Ge", 0.125, 0.125, 0.325], ["Ge", 0.375, 0.375, 0.325], ["Ge", 0.125, 0.625, 0.325], ["Ge", 0.375, 0.875, 0.325], ["Ge", 0.625, 0.125, 0.325], ["Ge", 0.875, 0.375, 0.325], ["Ge", 0.625, 0.625, 0.325], ["Ge", 0.875, 0.875, 0.325], ["Ge", 0.0041, 0.9959, 0.2803], ["Ge", 0.2459, 0.2541, 0.2803], ["Ge", 0.0041, 0.4959, 0.2803], ["Ge", 0.2459, 0.7541, 0.2803], ["Ge", 0.5041, 0.9959, 0.2803], ["Ge", 0.7459, 0.2541, 0.2803], ["Ge", 0.5041, 0.4959, 0.2803], ["Ge", 0.7459, 0.7541, 0.2803], ["Ge", 0.125, 0.375, 0.2326], ["Sn", 0.375, 0.125, 0.2326], ["Ge", 0.125, 0.875, 0.2326], ["Sn", 0.375, 0.625, 0.2326], ["Ge", 0.625, 0.375, 0.2326], ["Sn", 0.875, 0.125, 0.2326], ["Ge", 0.625, 0.875, 0.2326], ["Sn", 0.875, 0.625, 0.2326], ["Ge", 0.0041, 0.2541, 0.1849], ["Ge", 0.2459, 0.9959, 0.1849], ["Ge", 0.0041, 0.7541, 0.1849], ["Ge", 0.2459, 0.4959, 0.1849], ["Ge", 0.5041, 0.2541, 0.1849], ["Ge", 0.7459, 0.9959, 0.1849], ["Ge", 0.5041, 0.7541, 0.1849], ["Ge", 0.7459, 0.4959, 0.1849], ["Ge", 0.125, 0.125, 0.1402], ["Ge", 0.375, 0.375, 0.1402], ["Ge", 0.125, 0.625, 0.1402], ["Ge", 0.375, 0.875, 0.1402], ["Ge", 0.625, 0.125, 0.1402], ["Ge", 0.875, 0.375, 0.1402], ["Ge", 0.625, 0.625, 0.1402], ["Ge", 0.875, 0.875, 0.1402], ["Ge", 0.0073, 0.9964, 0.0915], ["Ge", 0.243, 0.257, 0.096], ["Ge", 0.0013, 0.5001, 0.095], ["Ge", 0.2551, 0.7466, 0.0978], ["Ge", 0.5015, 0.9948, 0.0942], ["Ge", 0.7645, 0.2383, 0.0947], ["Ge", 0.507, 0.4915, 0.0967], ["Ge", 0.7443, 0.7557, 0.0927], ["Ge", 0.1282, 0.3811, 0.0493], ["Sn", 0.3614, 0.1214, 0.0477], ["Ge", 0.1487, 0.8736, 0.0512], ["Sn", 0.3911, 0.6294, 0.0481], ["Ge", 0.6247, 0.3553, 0.056], ["Sn", 0.8826, 0.1138, 0.0339], ["Ge", 0.6254, 0.8801, 0.043], ["Sn", 0.8761, 0.6277, 0.0442], ["Ge", 0.0438, 0.2583, 0.9927], ["Ge", 0.2799, 0.9684, 0.9919], ["Ge", 0.042, 0.7394, 0.0046], ["Ge", 0.2381, 0.5194, 0.0028], ["Ge", 0.5278, 0.2215, 0.0065], ["Ge", 0.6691, 0.0628, 0.9935], ["Ge", 0.4964, 0.7597, 0.9908], ["Ge", 0.7239, 0.4876, 0.0093], ["O", 0.5322, 0.8552, 0.5935], ["Hf", 0.6791, 0.1543, 0.7254], ["Hf", 0.7904, 0.8368, 0.733], ["O", 0.1104, 0.6032, 0.9989], ["Hf", 0.3926, 0.3983, 0.5565], ["O", 0.3952, 0.3188, 0.7259], ["O", 0.7256, 0.855, 0.874], ["O", 0.0619, 0.9848, 0.5209], ["O", 0.4384, 0.3346, 0.8083], ["O", 0.9671, 0.3543, 0.8642], ["O", 0.5077, 0.6946, 0.9381], ["O", 0.4399, 0.554, 0.7542], ["O", 0.2928, 0.1923, 0.7868], ["O", 0.8839, 0.9675, 0.9316], ["Hf", 0.1613, 0.5156, 0.635], ["O", 0.6537, 0.1064, 0.5857], ["O", 0.8192, 0.6385, 0.9276], ["O", 0.9664, 0.2936, 0.5669], ["Hf", 0.5273, 0.6948, 0.7277], ["O", 0.8473, 0.4959, 0.7623], ["O", 0.234, 0.3107, 0.5171], ["O", 0.9198, 0.184, 0.6345], ["Hf", 0.9739, 0.0658, 0.6738], ["O", 0.4551, 0.8602, 0.8725], ["O", 0.1178, 0.848, 0.7048], ["O", 0.4163, 0.2613, 0.5916], ["O", 0.7304, 0.7859, 0.7945], ["O", 0.4523, 0.5731, 0.573], ["Hf", 0.4824, 0.9645, 0.7537], ["O", 0.7522, 0.2967, 0.609], ["Hf", 0.0923, 0.3922, 0.5426], ["O", 0.9961, 0.3432, 0.9483], ["O", 0.2126, 0.7206, 0.8146], ["O", 0.669, 0.4661, 0.7989], ["O", 0.9429, 0.8307, 0.7747], ["O", 0.3953, 0.9905, 0.8086], ["O", 0.5829, 0.058, 0.8682], ["Hf", 0.8189, 0.1664, 0.5739], ["Hf", 0.473, 0.1611, 0.8294], ["Hf", 0.7558, 0.6146, 0.6628], ["O", 0.0284, 0.7714, 0.9494], ["Hf", 0.9965, 0.7837, 0.6592], ["O", 0.3707, 0.1335, 0.8799], ["Hf", 0.9837, 0.8972, 0.565], ["O", 0.0041, 0.8066, 0.8705], ["O", 0.3884, 0.868, 0.4872], ["Hf", 0.4475, 0.4556, 0.6923], ["O", 0.2285, 0.4545, 0.5776], ["O", 0.0247, 0.9498, 0.6281], ["O", 0.6467, 0.5433, 0.7178], ["O", 0.5996, 0.59, 0.499], ["O", 0.2086, 0.9677, 0.8844], ["Hf", 0.8407, 0.4552, 0.8294], ["Hf", 0.2941, 0.8344, 0.6914], ["Hf", 0.9168, 0.6403, 0.5733], ["O", 0.2777, 0.736, 0.8922], ["O", 0.0328, 0.1525, 0.7894], ["O", 0.8866, 0.9204, 0.6903], ["O", 0.5689, 0.0103, 0.5097], ["O", 0.0597, 0.521, 0.5036], ["O", 0.5146, 0.4771, 0.9072], ["Hf", 0.8668, 0.8365, 0.8324], ["Hf", 0.2857, 0.5811, 0.7844], ["O", 0.1744, 0.202, 0.974], ["O", 0.7367, 0.15, 0.9509], ["O", 0.8685, 0.0075, 0.8427], ["Si", 0.0613, 0.3807, 0.9035], ["Hf", 0.6572, 0.5787, 0.9246], ["O", 0.6002, 0.6351, 0.8605], ["O", 0.7967, 0.5157, 0.6039], ["O", 0.7261, 0.4233, 0.9569], ["O", 0.7239, 0.4446, 0.877], ["Hf", 0.5771, 0.2534, 0.6162], ["O", 0.1066, 0.1043, 0.7089], ["O", 0.6126, 0.9764, 0.9463], ["O", 0.5454, 0.1289, 0.769], ["O", 0.8503, 0.7274, 0.6246], ["O", 0.1771, 0.3077, 0.8942], ["O", 0.3458, 0.0692, 0.9531], ["O", 0.0475, 0.111, 0.8933], ["Hf", 0.9396, 0.1724, 0.8479], ["Hf", 0.044, 0.9321, 0.9166], ["O", 0.8685, 0.1528, 0.7265], ["O", 0.4674, 0.848, 0.7032], ["O", 0.0512, 0.7469, 0.5973], ["Hf", 0.4611, 0.7099, 0.6137], ["O", 0.4292, 0.4126, 0.4942], ["O", 0.904, 0.3736, 0.4775], ["O", 0.9227, 0.7687, 0.5308], ["Si", 0.337, 0.3202, 0.7719], ["O", 0.0749, 0.5192, 0.9032], ["O", 0.6277, 0.6426, 0.618], ["O", 0.5787, 0.3834, 0.5634], ["O", 0.392, 0.8697, 0.9714], ["O", 0.2408, 0.4183, 0.7781], ["Hf", 0.6723, 0.293, 0.9162], ["O", 0.3788, 0.5501, 0.8419], ["O", 0.6717, 0.9712, 0.7378], ["O", 0.7896, 0.585, 0.5311], ["O", 0.6057, 0.1592, 0.6718], ["O", 0.8493, 0.4696, 0.679], ["Hf", 0.9704, 0.652, 0.9022], ["O", 0.3005, 0.4716, 0.6637], ["Hf", 0.991, 0.5062, 0.7175], ["O", 0.2944, 0.517, 0.9509], ["O", 0.1147, 0.1594, 0.4688], ["O", 0.1671, 0.9245, 0.7936], ["Hf", 0.3727, 0.6051, 0.9059], ["O", 0.6339, 0.6008, 0.9903], ["Si", 0.9452, 0.2352, 0.7596], ["O", 0.0567, 0.4043, 0.6624], ["Hf", 0.1934, 0.0695, 0.761], ["O", 0.3067, 0.7717, 0.6338], ["Hf", 0.2848, 0.861, 0.8454], ["O", 0.3211, 0.9935, 0.7247], ["O", 0.7903, 0.1925, 0.8792], ["Hf", 0.5379, 0.4517, 0.8436], ["O", 0.5549, 0.3947, 0.6521], ["O", 0.7721, 0.2131, 0.5162], ["Hf", 0.1076, 0.7715, 0.7642], ["Hf", 0.9049, 0.3764, 0.6245], ["O", 0.0086, 0.3439, 0.7399], ["O", 0.8605, 0.2782, 0.7994], ["Hf", 0.2158, 0.1463, 0.9139], ["O", 0.5311, 0.2593, 0.9522], ["Hf", 0.4642, 0.997, 0.9124], ["O", 0.5055, 0.7997, 0.7826], ["O", 0.8878, 0.6899, 0.7052], ["O", 0.6945, 0.324, 0.7347], ["O", 0.0803, 0.6281, 0.6728], ["O", 0.8954, 0.614, 0.844], ["O", 0.1436, 0.9768, 0.9652], ["Hf", 0.7494, 0.0256, 0.8994], ["O", 0.4621, 0.6339, 0.6739], ["O", 0.8325, 0.9851, 0.5683], ["Hf", 0.5946, 0.7904, 0.8394], ["O", 0.6855, 0.8003, 0.5245], ["O", 0.0163, 0.5009, 0.5901], ["O", 0.6752, 0.7492, 0.699], ["O", 0.0934, 0.5966, 0.7605], ["Si", 0.7147, 0.4539, 0.7491], ["Hf", 0.6403, 0.5369, 0.5664], ["O", 0.2835, 0.7184, 0.7372], ["O", 0.5719, 0.284, 0.8629], ["Hf", 0.6445, 0.9416, 0.5593]]}, "structure_after_r2scan": {"lattice_angstrom": [[11.592, 0.0, 0.0], [0.0, 11.592, 0.0], [0.0, 0.0, 31.354]], "sites_fractional": [["Ge", 0.0482, 0.0045, 0.4647], ["Ge", 0.2247, 0.2476, 0.4636], ["Ge", 0.983, 0.4888, 0.4566], ["Ge", 0.2674, 0.7709, 0.4842], ["Ge", 0.4984, 0.9572, 0.4639], ["Ge", 0.7852, 0.2713, 0.4668], ["Ge", 0.4944, 0.4944, 0.4679], ["Ge", 0.7849, 0.7248, 0.4981], ["Ge", 0.1241, 0.3798, 0.4119], ["Sn", 0.3851, 0.124, 0.4219], ["Ge", 0.1515, 0.8584, 0.4174], ["Sn", 0.3632, 0.6345, 0.42], ["Ge", 0.6292, 0.3769, 0.4204], ["Sn", 0.8773, 0.1096, 0.4184], ["Ge", 0.6335, 0.8535, 0.4148], ["Sn", 0.8526, 0.6517, 0.4206], ["Ge", 0.0011, 0.249, 0.3699], ["Ge", 0.2512, 0.0001, 0.3712], ["Ge", 0.0066, 0.7599, 0.3719], ["Ge", 0.2496, 0.5001, 0.3687], ["Ge", 0.5085, 0.2549, 0.3719], ["Ge", 0.7408, 0.9896, 0.3697], ["Ge", 0.5006, 0.7493, 0.3692], ["Ge", 0.7434, 0.4996, 0.3717], ["Ge", 0.125, 0.125, 0.325], ["Ge", 0.375, 0.375, 0.325], ["Ge", 0.125, 0.625, 0.325], ["Ge", 0.375, 0.875, 0.325], ["Ge", 0.625, 0.125, 0.325], ["Ge", 0.875, 0.375, 0.325], ["Ge", 0.625, 0.625, 0.325], ["Ge", 0.875, 0.875, 0.325], ["Ge", 0.0041, 0.9959, 0.2803], ["Ge", 0.2459, 0.2541, 0.2803], ["Ge", 0.0041, 0.4959, 0.2803], ["Ge", 0.2459, 0.7541, 0.2803], ["Ge", 0.5041, 0.9959, 0.2803], ["Ge", 0.7459, 0.2541, 0.2803], ["Ge", 0.5041, 0.4959, 0.2803], ["Ge", 0.7459, 0.7541, 0.2803], ["Ge", 0.125, 0.375, 0.2326], ["Sn", 0.375, 0.125, 0.2326], ["Ge", 0.125, 0.875, 0.2326], ["Sn", 0.375, 0.625, 0.2326], ["Ge", 0.625, 0.375, 0.2326], ["Sn", 0.875, 0.125, 0.2326], ["Ge", 0.625, 0.875, 0.2326], ["Sn", 0.875, 0.625, 0.2326], ["Ge", 0.0041, 0.2541, 0.1849], ["Ge", 0.2459, 0.9959, 0.1849], ["Ge", 0.0041, 0.7541, 0.1849], ["Ge", 0.2459, 0.4959, 0.1849], ["Ge", 0.5041, 0.2541, 0.1849], ["Ge", 0.7459, 0.9959, 0.1849], ["Ge", 0.5041, 0.7541, 0.1849], ["Ge", 0.7459, 0.4959, 0.1849], ["Ge", 0.125, 0.125, 0.1402], ["Ge", 0.375, 0.375, 0.1402], ["Ge", 0.125, 0.625, 0.1402], ["Ge", 0.375, 0.875, 0.1402], ["Ge", 0.625, 0.125, 0.1402], ["Ge", 0.875, 0.375, 0.1402], ["Ge", 0.625, 0.625, 0.1402], ["Ge", 0.875, 0.875, 0.1402], ["Ge", 0.0043, 0.9975, 0.0918], ["Ge", 0.2403, 0.2582, 0.0963], ["Ge", 0.0007, 0.5012, 0.0954], ["Ge", 0.2538, 0.7483, 0.0974], ["Ge", 0.5005, 0.9948, 0.0945], ["Ge", 0.7624, 0.2395, 0.095], ["Ge", 0.5059, 0.4932, 0.0971], ["Ge", 0.7414, 0.7578, 0.0928], ["Ge", 0.1227, 0.3797, 0.0496], ["Sn", 0.3593, 0.1225, 0.0488], ["Ge", 0.1419, 0.8739, 0.0512], ["Sn", 0.3859, 0.6256, 0.0478], ["Ge", 0.6206, 0.3548, 0.0568], ["Sn", 0.8771, 0.114, 0.034], ["Ge", 0.6216, 0.8801, 0.043], ["Sn", 0.8697, 0.6248, 0.0451], ["Ge", 0.033, 0.2589, 0.9943], ["Ge", 0.2709, 0.9723, 0.994], ["Ge", 0.0342, 0.7374, 0.0063], ["Ge", 0.232, 0.5176, 0.0038], ["Ge", 0.5256, 0.2185, 0.0078], ["Ge", 0.6682, 0.0612, 0.996], ["Ge", 0.487, 0.7624, 0.9928], ["Ge", 0.7165, 0.4885, 0.0108], ["O", 0.5263, 0.85, 0.5902], ["Hf", 0.6699, 0.1554, 0.728], ["Hf", 0.7819, 0.8376, 0.7346], ["O", 0.1095, 0.607, 0.9991], ["Hf", 0.3867, 0.3973, 0.5608], ["O", 0.3944, 0.3222, 0.7279], ["O", 0.7145, 0.857, 0.8747], ["O", 0.0565, 0.9796, 0.5203], ["O", 0.4275, 0.3363, 0.8106], ["O", 0.9561, 0.3549, 0.8655], ["O", 0.4994, 0.6979, 0.9397], ["O", 0.4341, 0.5589, 0.7561], ["O", 0.2818, 0.1958, 0.7862], ["O", 0.874, 0.9676, 0.9329], ["Hf", 0.1543, 0.501, 0.6378], ["O", 0.6433, 0.106, 0.5867], ["O", 0.809, 0.6421, 0.9288], ["O", 0.9508, 0.2924, 0.5676], ["Hf", 0.5195, 0.7003, 0.7297], ["O", 0.8372, 0.4987, 0.7634], ["O", 0.2025, 0.2945, 0.5164], ["O", 0.9087, 0.1808, 0.6349], ["Hf", 0.9634, 0.0646, 0.6753], ["O", 0.4463, 0.8651, 0.8739], ["O", 0.1085, 0.8427, 0.7048], ["O", 0.4072, 0.2585, 0.5945], ["O", 0.7197, 0.7859, 0.7954], ["O", 0.4379, 0.5695, 0.5768], ["Hf", 0.4709, 0.9691, 0.7556], ["O", 0.7413, 0.2951, 0.6105], ["Hf", 0.0775, 0.3884, 0.5439], ["O", 0.984, 0.3434, 0.9498], ["O", 0.2028, 0.7222, 0.8157], ["O", 0.6591, 0.4659, 0.8005], ["O", 0.9332, 0.8313, 0.776], ["O", 0.3847, 0.9941, 0.8101], ["O", 0.5736, 0.0621, 0.8708], ["Hf", 0.8081, 0.1661, 0.5753], ["Hf", 0.4649, 0.1643, 0.8327], ["Hf", 0.7446, 0.6152, 0.6633], ["O", 0.0193, 0.7728, 0.9512], ["Hf", 0.9881, 0.7807, 0.6599], ["O", 0.3595, 0.1344, 0.8812], ["Hf", 0.9765, 0.9006, 0.5666], ["O", 0.9934, 0.8078, 0.8719], ["O", 0.385, 0.8704, 0.484], ["Hf", 0.4455, 0.4591, 0.6948], ["O", 0.2166, 0.441, 0.5795], ["O", 0.0152, 0.95, 0.6279], ["O", 0.6371, 0.5433, 0.719], ["O", 0.5779, 0.5741, 0.5034], ["O", 0.1958, 0.9687, 0.8844], ["Hf", 0.8307, 0.4569, 0.8316], ["Hf", 0.2872, 0.8383, 0.6929], ["Hf", 0.9107, 0.6319, 0.5751], ["O", 0.2697, 0.7385, 0.8934], ["O", 0.0229, 0.1532, 0.7899], ["O", 0.8795, 0.9175, 0.6907], ["O", 0.5554, 0.0192, 0.5098], ["O", 0.039, 0.5258, 0.5082], ["O", 0.5048, 0.4808, 0.9087], ["Hf", 0.856, 0.836, 0.8339], ["Hf", 0.2789, 0.5846, 0.7859], ["O", 0.1643, 0.2047, 0.9755], ["O", 0.7287, 0.1512, 0.9521], ["O", 0.8593, 0.0076, 0.8433], ["Si", 0.0493, 0.3809, 0.9052], ["Hf", 0.6477, 0.5809, 0.9268], ["O", 0.5903, 0.6368, 0.8615], ["O", 0.7901, 0.5129, 0.6026], ["O", 0.7165, 0.4254, 0.958], ["O", 0.7144, 0.4469, 0.8785], ["Hf", 0.5679, 0.2524, 0.6191], ["O", 0.0976, 0.1009, 0.7089], ["O", 0.6064, 0.9756, 0.9482], ["O", 0.5378, 0.1306, 0.7715], ["O", 0.8424, 0.7234, 0.6247], ["O", 0.1647, 0.3077, 0.8956], ["O", 0.3366, 0.0712, 0.9544], ["O", 0.0364, 0.1118, 0.8947], ["Hf", 0.9297, 0.172, 0.8493], ["Hf", 0.0341, 0.933, 0.9181], ["O", 0.8605, 0.1539, 0.7271], ["O", 0.4603, 0.8522, 0.7047], ["O", 0.0374, 0.7484, 0.595], ["Hf", 0.4533, 0.7093, 0.6152], ["O", 0.4033, 0.4002, 0.4966], ["O", 0.9027, 0.3678, 0.4775], ["O", 0.9124, 0.7691, 0.5285], ["Si", 0.3298, 0.3229, 0.773], ["O", 0.0622, 0.5196, 0.9052], ["O", 0.6205, 0.6435, 0.6176], ["O", 0.5693, 0.383, 0.5644], ["O", 0.3838, 0.8722, 0.9733], ["O", 0.2345, 0.4227, 0.7772], ["Hf", 0.6651, 0.2936, 0.9178], ["O", 0.3696, 0.5533, 0.8433], ["O", 0.6666, 0.9728, 0.7391], ["O", 0.7799, 0.599, 0.5314], ["O", 0.5963, 0.1585, 0.6742], ["O", 0.8396, 0.4714, 0.6792], ["Hf", 0.9605, 0.6541, 0.9041], ["O", 0.2969, 0.4722, 0.6663], ["Hf", 0.98, 0.5078, 0.7192], ["O", 0.2843, 0.5151, 0.9513], ["O", 0.115, 0.1395, 0.4592], ["O", 0.1586, 0.9266, 0.794], ["Hf", 0.3633, 0.6068, 0.9078], ["O", 0.6256, 0.6016, 0.9922], ["Si", 0.9342, 0.2367, 0.7612], ["O", 0.0468, 0.3947, 0.6647], ["Hf", 0.1821, 0.0727, 0.7621], ["O", 0.3022, 0.7782, 0.635], ["Hf", 0.2757, 0.8635, 0.8468], ["O", 0.311, 0.9963, 0.7261], ["O", 0.7813, 0.1929, 0.8803], ["Hf", 0.5278, 0.4543, 0.8454], ["O", 0.5481, 0.3972, 0.6527], ["O", 0.763, 0.2096, 0.5164], ["Hf", 0.0987, 0.7742, 0.7656], ["Hf", 0.8938, 0.3735, 0.6269], ["O", 0.9976, 0.3465, 0.7421], ["O", 0.8486, 0.2775, 0.8006], ["Hf", 0.205, 0.1465, 0.9159], ["O", 0.5241, 0.2579, 0.9536], ["Hf", 0.4568, 0.9989, 0.9154], ["O", 0.4949, 0.8044, 0.7843], ["O", 0.8807, 0.6895, 0.7052], ["O", 0.6867, 0.3256, 0.7354], ["O", 0.0693, 0.6227, 0.6702], ["O", 0.8853, 0.6156, 0.8456], ["O", 0.1366, 0.9815, 0.9651], ["Hf", 0.7399, 0.0267, 0.9011], ["O", 0.4567, 0.6372, 0.6757], ["O", 0.8245, 0.9846, 0.5674], ["Hf", 0.5839, 0.7918, 0.8411], ["O", 0.6834, 0.8201, 0.517], ["O", 0.008, 0.4959, 0.5932], ["O", 0.6682, 0.7493, 0.6999], ["O", 0.0844, 0.6003, 0.7598], ["Si", 0.7049, 0.455, 0.751], ["Hf", 0.6298, 0.5383, 0.5649], ["O", 0.2779, 0.723, 0.7389], ["O", 0.5629, 0.2872, 0.8649], ["Hf", 0.6337, 0.9463, 0.5582]]}, "definitions": "The barrier for holes is the channel's valence edge less the insulator's, and that for electrons is the insulator's conduction edge less the channel's. By our own rule, the glass's valence edge passes over one filled level for every 20 anions, which in oxides usually puts it 0.2 to 0.7 eV under the highest, and with nitrogen can put it further. Its conduction edge passes over up to as many empty levels that are spread over fewer than ten atoms.", "notes_on_the_results": {"caveats": ["The channel has next to no gap in this calculation, and any that the real one has would lower the barrier for electrons."]}, "run_times": ["r²SCAN and HSE06 on the channel's crystal in our DFT code (8 atoms): 55 s on 16 vCPUs (Intel Xeon).", "melt, quench and vibrations of the glass with PET-MAD, 6 runs (99 atoms): 1,576 to 2,757 s each on 4 vCPUs (AMD EPYC).", "r²SCAN relaxation of the glass in our DFT code, 6 runs (99 atoms): 158 to 299 s each on 16 vCPUs (AMD EPYC, Intel Xeon).", "levels of the glass in our DFT code, once with HSE06 and twice with dielectric-dependent PBE0, 6 runs (99 atoms): 419 to 753 s each on 16 vCPUs (AMD EPYC, Intel Xeon).", "melt and quench of the insulator on the channel with PET-MAD, 10 runs (233 atoms): 817 to 1,363 s each on 16 vCPUs (AMD EPYC, Intel Xeon).", "r²SCAN relaxation of the stack in our DFT code, 10 runs (233 atoms): 381 to 1,244 s each on 16 vCPUs (AMD EPYC, Intel Xeon)."]}